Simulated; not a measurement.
{"formula": "CaAu2Ge2", "space_group": "I4/mmm", "property": "Raman spectrum", "method": {"name": "harmonic modes at Γ, from force constants by perturbation theory in r²SCAN", "program": "The DFT code, with our own scripts for the modes and their symmetries", "known_error": "In our tests on 8 metals, half of 23 measured Raman lines were met within 2.1%, but three were 13 to 15% off."}, "notes": ["Only a few kinds of bond are examined in naming a mode's motion, so it may also stretch others.", "The lines' areas aren't calculated.", "The k-points can move a metal's low modes far: in our tests a denser mesh raised one by half in one metal, and made a large imaginary one real in another.", "The values leave out spin–orbit coupling."], "caution": "Some of these results are doubtful; see the notes after them.", "values": {"lines_allowed_by_symmetry": 4, "strongest_line_cm-1": null, "strongest_line_percent_of_area": null, "strongest_line_efficiency_1e-9_per_cm_per_sr": null, "total_efficiency_1e-9_per_cm_per_sr": null, "lines": [{"frequency_cm-1": 11, "symmetry": "Eg", "kinetic_energy_and_motion": "Au 74%, Ge 26%"}, {"frequency_cm-1": 45, "symmetry": "B1g", "kinetic_energy_and_motion": "Au 100%"}, {"frequency_cm-1": 174, "symmetry": "Eg", "kinetic_energy_and_motion": "Ge 74%, Au 26%"}, {"frequency_cm-1": 246, "symmetry": "A1g", "kinetic_energy_and_motion": "Ge 100%; stretches Ge–Ge"}], "optical_modes_by_where_symmetry_allows_them": {"Raman": "A1g + B1g + 2Eg", "infrared": "2A2u + 2Eu"}}, "structure": {"cell": {"a": 4.456, "c": 10.295}, "sites": [["Ca", "2a", 0, 0, 0], ["Au", "4d", 0, 0.5, 0.25], ["Ge", "4e", 0, 0, 0.3818]], "relaxed_in": "r²SCAN", "starting_structure": "a measured one from the Crystallography Open Database"}, "ground_state": {"method": "r²SCAN", "program": "dft", "energy_above_hull_meV_per_atom": 40, "magnetic_order": "none"}, "notes_on_the_results": {"notes": ["In r²SCAN the crystal has no gap, so any laser would be in resonance.", "The lowest frequency is too near zero to tell whether the crystal would distort, since for such a vibration a real one under 20 cm⁻¹ can't be told from an imaginary one.", "A separate calculation of its harmonic spectrum, by frozen waves, found no imaginary mode at its own wavevectors."]}, "run_times": {"this_property": ["r²SCAN DFPT Γ-point phonons with their ground state (5 atoms, 864 k-points): 1.9 min on 16 vCPUs (AMD EPYC)."]}}